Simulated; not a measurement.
{"film": "amorphous InGaZnO₄ of low density (5.53 g/cm³)", "defect": "one Cl in place of an O", "series": "Cl atoms in place of O in amorphous InGaZnO₄ of low density (5.53 g/cm³), from site to site", "method": "Plane-wave PAW DFT in our DFT code, at the one k-point (¼, ¼, ¼) and at the film's own fixed lattice. r²SCAN found the structures, with the middle of a smooth cutoff at 330 eV in the searches and then at 540 eV. HSE06, DD-PBE0 and HISS are single points at those structures, at 510 eV. DD-PBE0 has 1/ε∞ = 0.292 of exact exchange, by the film's calculated ε∞, and HISS is a double range-separated hybrid. An even number of electrons was relaxed without spin, and then tested for a lower magnetic state in r²SCAN, but not in the hybrids. \"HSE06, relaxed\" is no single point, but has each structure converged again in HSE06. At each charge DFT relaxed starting structures about the site. Where a first round of those gave a form of the wanted sort, with an even number of electrons, a learned potential proposed more. The lowest form of that sort was taken, which needn't be the lowest in the cell. Where hops were searched, it then settled, step by step, into any lower minimum that it reaches with its charge kept, either over less than 0.2 eV or, if that minimum is no hop away, by a way no higher than its lowest hop. The film wasn't annealed about it. At +1 it's the ion Cl⁻ at the chosen O's site, or within 2.5 Å of it. At −1, r²SCAN searched for a form that traps two further electrons on metals, of which one lies within 4.2 Å of that site or of the ion. Where there is none, or the level (+1/−1) lies over the conduction edge, it's a shallow donor as far as this search shows, and any such trap is at most metastable. Its starts had the ion at or beside its site, so that form and level are for an ion that has had no time to diffuse away. Parting into a neutral vacancy and a distant ion is often lower, and is estimated apart, where both were calculated. That adds the vacancy's formation energy to that of the added ion that is its cell's lowest in r²SCAN, with no interaction or barrier. Charge 0 wasn't searched, since all three traps of one electron that we tested gave it to the band in a larger cell. A formation energy has the Fermi level at the same method's conduction edge, counts Cl from ½Cl₂ and O from ½O₂ at rest, and has Kumagai and Oba's correction for a charge's images. A level (q/q′) is the Fermi level at which those charges' lowest forms tie. Unless they say otherwise, levels are counted from the same method's conduction edge in the perfect cell, with its atoms at rest, so a positive one is in the band. The valence edge is that cell's highest filled level, and a level under it means that the holes would rather be in the band. Two charges' forms may lie at different places, and what is calculated from both then includes the energy of that move. The edges are from a 2×2×2 mesh through Γ. Electrons that spread over more than a quarter of the atoms are the band's, and give no value. Atoms' charges and spins, lengths and harmonic wavenumbers are r²SCAN's, the last with all but the defect's own atoms held. A free energy adds the ideal gases, those atoms' modes and an O₂'s spin states, less the chosen O's three modes for each O of the film that those atoms include or replace, and no other change in the film's vibrations or edges. To see whether the glass itself had relaxed, each of r²SCAN's forms was undone and relaxed, which can miss a gain. A form one hop away wasn't, and may include one. It's the end of a hop that was recorded, and others may end lower. In, Ga and Zn count as bonded to O, F or N within 2.65, 2.35 and 2.5 Å, and to Cl within 0.35 more. Two anions are bonded within 2.1 Å, or 2.3 with Cl. A metal's count of O leaves out an added O₂. Its bond to O is broken or made if it passes that length by 0.15 Å on both sides. Coordinates are in Å from the middle of the defect's anions, or from the O that has most of a lone hole, as are a form's distances to the chosen site and to other forms. The film's change leaves out any atom that is added or taken out, with its bonds.", "film's_making": "The film is modelled by 8 cubic, periodic and stoichiometric cells of 168 atoms, with no surface and no hydrogen of their own. A learned potential cooled each from a melt, at 10 K/ps from 1,900 to 700 K, in a swollen box that it then released, which left it less dense, with wider voids. r²SCAN relaxed the cells to zero pressure, though a cube keeps a shear stress of about 1 GPa, and aged them: it put a vacancy (neutral, and +2) or a proton at each O, or a hydride beside each metal atom, relaxed, undid that and relaxed again, and kept any form that was over 0.04 eV lower with no O–O or metal–metal bond. A wider search can still find lower ones. A sputtered or ALD film isn't made so, and its structure may differ.", "known_errors": "At 30 sites of ten such defects in three compositions, r²SCAN's search was repeated with up to twice the starts and other random shakes. Of their 55 forms, 51 kept their energy within 0.05 eV. The other four differed by 0.3 to 0.5 eV (20 to 35% of r²SCAN's mean gap), two each way, so a search can miss a lower form. The two that fell were among the five traps beside F or Cl, so the level (+1/−1) may well be too high, there by 0.15 eV. In cells four times as large, relaxed again in r²SCAN at the lower cutoff and with no new search, 55 formation energies moved by 0.13 eV, and 39 levels by 0.12 (root mean squares; both about 9% of that gap). Those of charged added O, of two holes and of two trapped electrons moved by up to 0.5. At the same structures, 16 r²SCAN levels differed in VASP by 0.04 eV, and 47 formation energies by 0.08 (root mean squares; 3 and 6% of that gap). At 15 sites this defect's formation energy at +1 was higher there, by 0.13 eV (9%) on average, for a reason that we haven't traced. From each method's conduction edge, 27 two-electron levels of added O, and of N, F or Cl in an O's place, lay on average 0.60 eV higher in r²SCAN than in the RPA with G₀W₀'s edge, and 0.42 higher in HSE06 (20 and 14% of G₀W₀'s gap). DD-PBE0's and HISS's differed from the RPA's by 2 and 4% of it (root mean squares).", "lab_check": "No energy or level of this defect in an amorphous film was compared with a measurement, so those and their trends with composition are unchecked. In crystals, the enthalpies of making ZnCl₂, GaCl₃ and InCl₃ from their metals' oxides and Cl₂, with O₂ given off, were compared with measured ones, at 298 K and with r²SCAN's harmonic modes. HSE06's were 0.06 eV off for each Cl (a root mean square; 25% of these small enthalpies), within our bar of 0.2 eV, r²SCAN's 28%, DD-PBE0's 24% and HISS's 9%. HSE06's changes between metals were off by 12% of the measured changes, within our bar of 50%. None has dispersion, which would lower these open crystals, so errors may cancel there. HSE06's gap of amorphous InGaZnO₄ is 21% under measured ones, and DD-PBE0's and HISS's are 8 to 9% over.", "cell": {"atoms": "In24 Ga24 Zn24 O96", "side_Å": 13.27, "film's_density_g/cm³": 5.53}, "site": "cell 6, site 156 (In4), an O that was chosen at random, apart from its cell's others, though its defect then led to a lower form of the cell", "that_O_in_the_perfect_film": {"its_metals_(and_how_many_O_each_has)": "In at 2.14 Å (6 O), In at 2.18 Å (6 O), In at 2.25 Å (5 O), In at 2.26 Å (5 O)", "Bader_charge_e": -1.3, "electron's_potential_energy_over_the_mean_at_O_eV": 0.42, "atoms_within_3.5_Å_of_it_xyz": "O 0.00 0.00 0.00; In -0.38 -1.84 1.02; In 0.91 1.40 -1.41; In 0.56 1.15 1.85; In -2.11 0.79 0.17; O -1.11 2.18 -1.07; O 1.94 1.84 0.43; O -2.27 -1.00 1.19; O 1.00 -0.86 2.52; O -1.33 2.10 1.64; O 1.75 -2.54 0.54; O -0.72 -3.14 -0.57"}, "cell's_gap_eV": {"r²SCAN": 1.41, "HSE06": 2.56, "DD-PBE0": 3.67, "HISS": 3.43, "HSE06, relaxed": 2.63}, "calculated_static_permittivity_in_the_correction": 11.0, "charges": [{"charge": "+1", "starting_structures": "24", "it_is": "a chloride ion", "its_anions": [{"atom": "Cl", "its_metals_(and_how_many_O_each_has)": "In at 2.49 Å (5 O), Zn at 2.74 Å (4 O)", "Bader_charge_e": -0.69}], "from_the_chosen_site_Å": 1.77, "film's_change": {"furthest_move": "Zn by 1.43 Å", "move_over_0.5_Å": "2 Zn and 2 O", "bonds_broken": "3 Zn–O", "bonds_made": "1 In–O and 2 Zn–O"}, "atoms_within_3.5_Å_xyz": "Cl 0.00 0.00 0.00; In 0.65 2.40 -0.11; Zn 2.19 -1.61 0.37; O 1.79 -1.66 -1.65; O -1.32 -2.36 1.22; In -0.67 -1.11 2.73; O 1.35 -1.77 2.11; O -1.39 2.75 0.43; O 2.69 1.59 -0.58; O -0.99 -0.43 -3.00; Ga -2.39 -2.22 -0.28; Zn 2.73 0.12 -1.95; O -1.61 0.65 2.89; O 1.34 2.54 1.91; O -3.27 -0.73 -0.92", "its_own_atoms'_wavenumbers_cm⁻¹": [262, 160, 130], "formation_energy_eV": {"r²SCAN": 0.28, "HSE06": 0.55, "DD-PBE0": 0.96, "HISS": 0.85}, "of_which_the_images'_correction_in_r²SCAN_eV": 0.08, "to_add_for_a_free_energy_eV": {"against": "1 bar of Cl₂ and 0.2 bar of O₂", "100 °C": -0.05}}, {"charge": "−1", "starting_structures": "44, of which 26 shared their charge with a band, or had no bond to hold it", "it_is": "a chloride ion, with two electrons trapped near it", "its_anions": [{"atom": "Cl", "its_metals_(and_how_many_O_each_has)": "In at 2.49 Å (5 O)", "Bader_charge_e": -0.71}], "trapped_electrons": {"of_the_highest_filled_level": "In with 4 O has 19% (and gains 0.57 e), In with 5 O has 11% (and gains 0.34 e)", "closest_of_those_metals": "In–In at 2.98 Å, against 3.24 in the perfect film"}, "from_the_chosen_site_Å": 1.89, "film's_change": {"furthest_move": "O by 0.47 Å"}, "atoms_within_3.5_Å_xyz": "Cl 0.00 0.00 0.00; In 0.85 2.34 0.13; O 2.01 -1.66 -1.38; O -0.99 -2.40 1.46; Ga -2.08 -2.18 -0.02; O -1.20 2.73 0.71; O -0.82 -0.48 -2.92; Zn 2.53 -1.67 0.62; In -0.62 -0.91 2.93; O 1.55 -1.69 2.25; O 2.89 1.51 -0.31; O -3.10 -0.81 -0.74; In 0.24 -2.24 -2.58; O 0.15 2.95 -1.82; Zn 3.03 0.10 -1.73", "its_own_atoms'_wavenumbers_cm⁻¹": [256, 148, 128], "trapped_electrons'_Kohn–Sham_level_from_the_conduction_edge_eV": {"r²SCAN": 0.17, "HSE06": -0.23, "DD-PBE0": -1.09, "HISS": -0.51, "HSE06, relaxed": -0.5}, "formation_energy_eV": {"r²SCAN": 1.73, "HSE06": 1.66, "DD-PBE0": 1.28, "HISS": 1.68, "HSE06, relaxed": 1.61}, "of_which_the_images'_correction_in_r²SCAN_eV": 0.11, "to_add_for_a_free_energy_eV": {"against": "1 bar of Cl₂ and 0.2 bar of O₂", "100 °C": -0.05}}], "between_the_charges'_forms_in_r²SCAN_Å": {"+1 and −1": 0.3}, "levels_from_the_conduction_edge_eV": {"(+1/−1)": {"r²SCAN": 0.72, "HSE06": 0.55, "DD-PBE0": 0.16, "HISS": 0.42}}, "stablest_of_these_charges_at_the_conduction_edge,_before_any_hop": {"r²SCAN": "+1", "HSE06": "+1", "DD-PBE0": "+1", "HISS": "+1"}, "those_methods_agree_on_it": true, "notes": ["Adding this defect and undoing it lowered the cell by 0.05 eV in r²SCAN, so the search began again from the lower cell, in which the chosen O may have moved, and all values are counted from that.", "At charge +1, this is the form into which it settled while its hops were searched, 0.21 eV under the first search's lowest in r²SCAN. ", "At charge −1 the ion lies 1.9 Å from its site, so that form may be better seen as an added ion near a neutral vacancy.", "At charge +1, relaxing in HSE06 led to another structure, with a move of 0.5 Å, so that has no value.", "At charge −1, in r²SCAN and HSE06, the highest filled level lies over the conduction edge or within 0.3 eV of it, so in a larger cell the band may take its electrons.", "In r²SCAN, HSE06, DD-PBE0 and HISS it's a shallow donor here, unless the ion can leave its site behind, and this form at −1 is at most metastable."], "note_on_the_runs": "A run of rough relaxations has up to four, with the time of all and the steps of the longest.", "run_times": ["rough r²SCAN relaxations of a search, in our DFT code, 81 runs (168 atoms): 53 to 2,389 s each on 4 vCPUs (AMD EPYC, AMD EPYC 9755, Intel Xeon).", "relaxations with a learned potential, and not DFT, 2 runs (168 atoms): 6 s each on one shared H100.", "r²SCAN relaxation and single point, in our DFT code, 7 runs (168 atoms): 190 to 1,247 s each on 8 vCPUs (AMD EPYC, AMD EPYC 9755, Intel Xeon).", "single points in HSE06, DD-PBE0, HISS, with the search for lower states, in our DFT code, 4 runs (168 atoms): 40 to 58 s each on one H100.", "HSE06 relaxation and single point, in our DFT code, 4 runs (168 atoms): 24 to 35 s each on one H100.", "r²SCAN force constants by finite differences, in our DFT code, 4 runs (168 atoms): 215 to 1,057 s each on 8 vCPUs (AMD EPYC, Intel Xeon).", "the molecule Cl₂ in each method, with its modes, in our DFT code (2 atoms): 701 s on 8 vCPUs (Intel Xeon).", "the molecule O₂ in each method, in our DFT code (2 atoms): 229 s on 8 vCPUs (AMD EPYC).", "rough r²SCAN relaxations of a search, in our DFT code (168 atoms): 55 s on 8 vCPUs (AMD EPYC).", "single points in r²SCAN, HSE06, DD-PBE0, HISS, with the search for lower states, in our DFT code (168 atoms): 134 s on one H100.", "single points in HSE06, with the search for lower states, in our DFT code (168 atoms): 41 s on one H100."]}